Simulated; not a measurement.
{"formula": "HfZr2NbO", "space_group": "P4/mmm", "property": "electric field gradients and quadrupole couplings", "method": {"name": "r²SCAN", "program": "dft", "known_error": "In our tests on 74 crystals, 83 quadrupole couplings of various elements lay typically 10% from the measured ones, and within 25% four times in five, though small ones can be far off."}, "notes": ["The gradients are for atoms at rest. Vzz is the tensor's principal value of largest size. A coupling is the size of eQVzz/h, for the isotope's tabulated quadrupole moment Q (Stone, IAEA, INDC(NDS)-0833, 2021).", "Spin–orbit coupling is left out, which can move the gradients at and beside Hf. In our tests it moved some heavy elements' by next to nothing, and Bi's in Bi₂Se₃ by over half."], "caution": "Some of these results are doubtful; see the notes after them.", "structure": {"cell": {"a": 4.519, "c": 4.38}, "sites": [["Hf", "1a", 0, 0, 0], ["Zr", "2e", 0, 0.5, 0.5], ["Nb", "1c", 0.5, 0.5, 0], ["O", "1b", 0, 0, 0.5]], "relaxed_in": "r²SCAN", "starting_structure": "a calculated one from the Alexandria database"}, "values": {"sites": {"Hf": {"Vzz_1e21_V_per_m2": 3.95, "asymmetry": 0.0, "isotope": "177Hf", "quadrupole_coupling_size_MHz": 322, "highest_NQR_line_MHz": 69.0}, "Zr": {"Vzz_1e21_V_per_m2": 3.01, "asymmetry": 0.08, "isotope": "91Zr", "quadrupole_coupling_size_MHz": 12.8, "highest_NQR_line_MHz": 3.83}, "Nb": {"Vzz_1e21_V_per_m2": 1.67, "asymmetry": 0.0, "Vzz_axis": "along c", "isotope": "93Nb", "quadrupole_coupling_size_MHz": 12.9, "highest_NQR_line_MHz": 2.15}, "O": {"Vzz_1e21_V_per_m2": -0.32, "asymmetry": 0.0, "isotope": "17O", "quadrupole_coupling_size_MHz": 0.198, "highest_NQR_line_MHz": 0.059}}}, "ground_state": {"method": "r²SCAN", "program": "dft", "energy_above_hull_meV_per_atom": 93, "magnetic_order": "none"}, "notes_on_the_results": {"notes": ["At Nb, a coarser mesh of k-points changes the gradient by 8%.", "By Löwdin's projections, Nb's d orbitals hold 4.34 electrons, and dxy + dx²−y² − (dxz + dyz)/2 − dz² is 0.00, with z along the axis of Vzz. These counts move charge from anions to cations, so they compare only between sites with like neighbours, and to about 0.03 electron. A positive imbalance makes Vzz more positive, but uneven p orbitals, which aren't counted, often outweigh it.", "At Hf, Zr and O, a coarser mesh of k-points may change the gradient by up to a quarter, or by 0.04 × 10²¹ V/m² where it is small."]}, "run_times": {"this_property": ["r²SCAN single point with electric field gradients, 2 runs (5 atoms): 21 s (1,960 k-points) and 38 s (4,212 k-points) on 4 vCPUs (Intel Xeon).", "r²SCAN single point (5 atoms, 972 k-points): 16 s on 4 vCPUs (Intel Xeon).", "Together these used 5.0 vCPU-minutes."]}}